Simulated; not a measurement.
{"formula": "V2AlB6", "space_group": "P6/mmm", "property": "optical response and colour of a metal", "method": {"name": "r²SCAN", "program": "dft", "known_error": "In our tests on 21 metals, its reflectance near 633 nm missed the measured one by 4 percentage points in the median, but by 19 to 28 in copper, TiN and AuAl₂, and in an earlier test by 38 in VN."}, "notes": ["The spectrum is that of independent particles, without local fields or spin–orbit coupling. The free electrons' damping isn't calculated, but taken as 0.1 eV. The transitions between bands are smeared by 0.1 eV, and their lifetimes, which would smooth peaks and dips, are left out.", "A reflectance is a flat surface's at normal incidence, and the colour is that of its mirror reflection in daylight. They and ε are means over polarisations. The film is free-standing and has that mean ε, and the sunlight is AM1.5G. The sphere is far smaller than the wavelength, and a value for a range is a mean over photon energy.", "These are the figures of the magnetic order that is given, and can change much with that order. The plasma energy and colour can be far off if the moments are false.", "The lowest plasmon is taken as the first energy at which ε₁ rises through zero with an ε₂ under 2, or under 5 if that zero is sharp."], "caution": "The crystal's structure or ground state is in some doubt; see the notes after the results.", "values": {"unscreened_plasma_energy_of_free_electrons_eV": 3.48, "least_unscreened_plasma_energy_over_polarisations_eV": 3.33, "polarisation_of_plasmon_and_onset": "none, as they are those of the mean ε", "lowest_plasmon_eV": null, "interband_onset_eV": null, "reflectance_percent": {"450 nm": 54, "550 nm": 53, "633 nm": 57, "650 nm": 57}, "permittivity_at_633_nm": {"ε1": 0.84, "ε2": 24}, "interband_ε2": {"0.5 eV": 41, "0.75 eV": 34, "1 eV": 30, "1.25 eV": 36, "1.5 eV": 27, "2 eV": 22, "3 eV": 14, "5 eV": 8.4}, "colour_CIELAB": {"L*": 78, "a*": 2, "b*": 1, "C*": 2}, "sunlight_absorbed_by_an_opaque_piece_percent": 44, "daylight_through_a_10_nm_film_percent": 22, "width_of_hyperbolic_range_eV": 0.0, "absorption_of_a_small_sphere_in_water_um2_per_um3": {"400 to 700 nm": 15, "700 to 1350 nm": 4.0}, "mean_interband_ε2_from_800_to_2500_nm": 33}, "structure": {"cell": {"a": 5.157, "c": 3.127}, "sites": [["V", "2c", "1/3", "2/3", 0], ["Al", "1a", 0, 0, 0], ["B", "6k", 0.333, 0, 0.5]], "relaxed_in": "r²SCAN", "starting_structure": "a calculated one from the Alexandria database"}, "ground_state": {"method": "r²SCAN", "program": "dft", "energy_above_hull_meV_per_atom": 27, "magnetic_order": "antiferromagnetic"}, "notes_on_the_results": {"notes": ["The free electrons' plasma energy is 3.48 eV (3.6 across c and 3.3 along c). The mean ε₁ first rises through zero at 0.57 eV, but with an ε₂ of 45 that is too damped to count as a plasmon. The mean ε has no plasmon up to 24 eV.", "Up to 8 eV, the mean ε₂ of the transitions between bands has local peaks of 42 at 0.5 eV, 39 at 1.2 eV and 13 at 6.9 eV. It is already over 1 at 0.3 eV, the lowest energy that is looked at, so no onset is given.", "At 633 nm, by axis, ε is −3.6 + 24i across c and 9.7 + 23i along c. Depending on the polarisation, it reflects 59% across c and 52% along c, a contrast of 8 points by the unrounded values.", "The absorption of a small sphere of it in water has no strong, clear peak between 0.5 and 5 eV, but rises to 36 μm² per μm³ by 5 eV. The sphere's plasmon needs ε₁ near −3.5 and a small ε₂.", "From 1.74 eV to 2.92 eV, ε₁ is negative for one polarisation and positive for another, and that is the widest of several such stretches. But to count as hyperbolic it has to be larger in size than ε₂ in both, and no such range is 0.05 eV wide. Within that stretch it comes nearest at 2.68 eV, where ε is −3.1 + 14i across c and 5.9 + 27i along c.", "The remaining notes are on the crystal's structure and ground state.", "Only some starts reach its moments, and DFT often gives such a metal moments that the real one lacks, so this one's may not be real."]}, "run_times": {"this_property": ["r²SCAN single point with independent-particle optics (18 atoms, 800 k-points, 123 bands, k·p interpolation between the k-points, spin-polarised): 84 s on 4 vCPUs (Intel Xeon 6975P-C)."]}}